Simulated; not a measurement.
{"material": "PdGa on Si(001)", "family": "metallic compounds on silicon and germanium", "design": {"semiconductor": "Si", "face": "(001)", "contact": "PdGa"}, "name": "PdGa on Si(001)", "semiconductor": "Si", "semiconductor_face": "(001)", "contact": "PdGa", "contact_structure": "relaxed from COD 8103055", "contact_space_group": "P2_13", "spin": "none, so any magnetic order is left out", "terminating_element": null, "segregated_element": null, "method": "Periodic cells of alternating semiconductor and contact, each with two interfaces and its own orientation of the contact, which takes the strain. The learned potential PET-MAD chose each cell's endings and arrangement. Our DFT code then relaxed all but the semiconductor's middle in r²SCAN (PAW, 480 eV). A barrier joins r²SCAN's Fermi level to the bulk's HSE06 band edges through the electrostatic potential in that middle, with spin–orbit coupling in the valence edge. It and the interface energy are means of the cell's two interfaces. The interface energy is against the bulk semiconductor and the strained contact, whose strain energy is the learned potential's, at the chemical potentials given, and against the pure element for any added atoms. A relaxation has settled once its forces are under 0.12 eV/Å and the next step promises under 0.03 eV, or once they are under 0.35 eV/Å and two steps have gained under 0.03 eV.", "check_against_measurements": {"summary": "This method failed its comparison with measurements on such contacts. Against published barriers of 12 compound contacts on Si and Ge, half of them sputtered nitrides and most with one reading, it was 0.30 eV off (root mean square). The difference between two contacts was 0.36 eV off, which is worse than the 0.26 eV of predicting none, and had the right sign in only 7 of 18 pairs that differ by 0.2 eV or more. Three of the nitrides, including the worst miss, had an amorphous layer at the interface, which the calculation lacks, but it fails without them too. SiGe and interface energies are unchecked. So these values are this method's, and aren't known to be a real contact's.", "properties": {}}, "notes": ["with one cell, the barrier is that of the arrangement found, and another search could give a different one", "every interface is clean and at 0 K; the search lets the outer 3 to 4 Å of each crystal mix, which for a reactive metal can take up most or all of the contact, as that may be only 11 Å thick", "the search is short and can miss the lowest arrangement, and the barriers have no image lowering or band bending", "the k-mesh is shifted to leave out the zone's centre, so states at a band's very edge aren't sampled; a negative barrier means that the Fermi level lies in the band, and its size is rough", "VASP supplied the band edges' small steps from the k-mesh to the true extrema, and the spin–orbit shift"], "electron_barrier_eV": 0.63, "hole_barrier_eV": 0.49, "hse06_band_gap_eV": 1.12, "interface_energy_J_per_m2": 1.08, "values_are": "means over the cells", "cells_without_a_result": 0, "barrier_standard_error_eV": 0.14, "barrier_standard_error_is": "from the 0.14 eV by which such a contact's cells usually scatter", "chemical_potentials_against_the_elements_eV": {"Si": 0.0, "Pd": -0.66, "Ga": -0.66}, "cells": [{"contact_face": "(100)", "contact_strains_percent": [-0.8, -0.8], "area_angstrom2": 118.4, "formula": "Ga60Pd63Si128", "electron_barrier_eV": 0.63, "hole_barrier_eV": 0.49, "interface_energy_J_per_m2": 1.08, "k_mesh": [4, 4, 1], "largest_force_eV_per_angstrom": 0.069, "relaxation_settled": true, "thickest_mixed_layer_angstrom": 0.4, "contact_atoms": 123, "contact_atoms_over_3.6_angstrom_from_the_semiconductors": 84, "structure_from_the_learned_potential": {"lattice_angstrom": [[7.693, 7.693, 0.0], [-7.693, 7.693, 0.0], [-0.273, -2.904, 37.233]], "species": ["Ga", "Ga", "Pd", "Ga", "Ga", "Ga", "Pd", "Pd", "Pd", "Pd", "Pd", "Pd", "Ga", "Pd", "Ga", "Ga", "Pd", "Ga", "Pd", "Ga", "Ga", "Pd", "Pd", "Ga", "Pd", "Ga", "Ga", "Ga", "Pd", "Pd", "Si", "Si", "Si", "Pd", "Si", "Si", "Si", "Si", "Si", "Si", "Si", "Si", "Si", "Si", "Si", "Si", "Si", "Si", "Si", "Si", "Si", "Si", "Si", "Si", "Si", "Si", "Si", "Si", "Si", "Si", "Si", "Si", "Si", "Si", "Si", "Si", "Si", "Si", "Si", "Si", "Si", "Si", "Si", "Si", "Si", "Si", "Si", "Si", "Si", "Si", "Si", "Si", "Si", "Si", "Si", "Si", "Si", "Si", "Si", "Si", "Si", "Si", "Si", "Si", "Si", "Si", "Si", "Si", "Si", "Si", "Si", "Si", "Si", "Si", "Si", "Si", "Si", "Si", "Si", "Si", "Si", "Si", "Si", "Si", "Si", "Si", "Si", "Si", "Si", "Si", "Si", "Si", "Si", "Si", "Si", "Si", "Si", "Si", "Si", "Si", "Si", "Si", "Si", "Si", "Si", "Si", "Si", "Si", "Si", "Si", "Si", "Si", "Si", "Si", "Si", "Si", "Si", "Si", "Si", "Si", "Si", "Si", "Si", "Si", "Si", "Si", "Pd", "Si", "Pd", "Si", "Si", "Pd", "Pd", "Ga", "Ga", "Ga", "Pd", "Pd", "Ga", "Pd", "Ga", "Ga", "Ga", "Ga", "Pd", "Pd", "Ga", "Pd", "Ga", "Pd", "Pd", "Pd", "Pd", "Pd", "Pd", "Pd", "Ga", "Ga", "Ga", "Ga", "Ga", "Ga", "Ga", "Ga", "Ga", "Ga", "Pd", "Pd", "Pd", "Pd", "Pd", "Pd", "Pd", "Pd", "Pd", "Pd", "Ga", "Ga", "Ga", "Ga", "Ga", "Ga", "Ga", "Ga", "Ga", "Ga", "Pd", "Pd", "Pd", "Pd", "Pd", "Pd", "Pd", "Pd", "Pd", "Pd", "Ga", "Ga", "Ga", "Ga", "Ga", "Ga", "Ga", "Ga", "Ga", "Ga", "Pd", "Pd", "Pd", "Pd", "Pd", "Pd", "Pd", "Pd", "Pd", "Pd", "Ga", "Ga", "Ga", "Ga", "Ga"], "cartesian_positions_angstrom": [[-2.847, 5.835, -14.529], [0.211, 15.064, -14.46], [0.36, 12.451, -14.529], [3.292, 8.816, -14.439], [-1.308, 10.346, -14.431], [1.729, 4.252, -14.344], [-2.707, 3.211, -14.425], [3.449, 6.246, -14.357], [-1.108, 7.848, -14.315], [-5.792, 9.394, -14.276], [2.366, 10.69, -13.05], [-2.214, 12.198, -13.024], [-0.901, 4.156, -12.868], [-3.744, 7.665, -12.964], [5.38, 7.19, -12.872], [-3.911, 10.315, -12.848], [0.852, 6.122, -12.775], [-5.498, 5.613, -12.824], [-0.669, 1.499, -12.728], [0.726, 8.742, -12.62], [0.071, 11.465, -12.19], [-3.24, 4.907, -12.123], [-0.113, 14.034, -12.051], [4.651, 10.061, -12.006], [3.083, 7.871, -11.972], [3.201, 5.179, -11.942], [-6.116, 8.194, -11.897], [-1.463, 6.85, -11.91], [1.181, 3.522, -11.667], [-1.681, 9.397, -11.596], [-3.887, 8.349, -10.565], [0.201, 5.409, -10.387], [-0.102, 1.965, -10.371], [-3.958, 10.673, -10.29], [-3.784, 6.005, -10.102], [0.027, 12.87, -9.983], [3.811, 6.47, -9.96], [-0.01, 10.347, -9.976], [3.786, 8.975, -9.96], [1.899, 1.923, -9.058], [-2.048, 9.664, -8.983], [-1.766, 5.702, -8.944], [5.786, 9.534, -8.85], [5.763, 5.788, -8.821], [1.889, 5.853, -8.786], [1.894, 9.654, -8.782], [-5.723, 5.711, -8.781], [-1.876, 7.694, -7.602], [1.931, 3.831, -7.553], [-5.764, 7.727, -7.557], [-1.914, 3.814, -7.524], [-2.039, 11.535, -7.495], [5.859, 7.673, -7.42], [1.828, 7.736, -7.414], [1.98, 11.536, -7.389], [0.071, 0.008, -6.095], [0.011, 3.832, -6.152], [3.901, 11.534, -6.088], [-3.821, 7.693, -6.191], [-3.907, 11.532, -6.104], [3.845, 7.697, -6.138], [-0.064, 7.711, -6.088], [-0.038, 11.534, -6.144], [0.0, 1.923, -4.76], [0.0, 5.77, -4.76], [-3.846, 5.77, -4.76], [-3.846, 9.616, -4.76], [3.846, 5.77, -4.76], [3.846, 9.616, -4.76], [0.0, 9.616, -4.76], [0.0, 13.462, -4.76], [-5.77, 5.77, -3.4], [1.923, 1.923, -3.4], [-1.923, 1.923, -3.4], [-1.923, 5.77, -3.4], [-1.923, 9.616, -3.4], [5.77, 5.77, -3.4], [1.923, 5.77, -3.4], [1.923, 9.616, -3.4], [-5.77, 7.693, -2.04], [1.923, 3.846, -2.04], [-1.923, 3.846, -2.04], [-1.923, 7.693, -2.04], [-1.923, 11.539, -2.04], [5.77, 7.693, -2.04], [1.923, 7.693, -2.04], [1.923, 11.539, -2.04], [3.846, 11.539, -0.68], [-3.846, 7.693, -0.68], [0.0, 0.0, -0.68], [0.0, 3.846, -0.68], [0.0, 7.693, -0.68], [0.0, 11.539, -0.68], [3.846, 3.846, -0.68], [3.846, 7.693, -0.68], [-3.846, 5.77, 0.68], [-3.846, 9.616, 0.68], [0.0, 1.923, 0.68], [0.0, 5.77, 0.68], [0.0, 9.616, 0.68], [0.0, 13.462, 0.68], [3.846, 5.77, 0.68], [3.846, 9.616, 0.68], [-1.923, 1.923, 2.04], [-1.923, 5.77, 2.04], [1.923, 13.462, 2.04], [-5.77, 9.616, 2.04], [1.923, 5.77, 2.04], [1.923, 9.616, 2.04], [-1.923, 9.616, 2.04], [5.77, 5.77, 2.04], [-1.923, 3.846, 3.4], [-1.923, 7.693, 3.4], [-5.77, 7.693, 3.4], [1.923, 3.846, 3.4], [1.923, 7.693, 3.4], [1.923, 11.539, 3.4], [-1.923, 11.539, 3.4], [5.77, 7.693, 3.4], [0.0, 0.0, 4.76], [0.0, 3.846, 4.76], [-3.846, 3.846, 4.76], [-3.846, 7.693, 4.76], [3.846, 3.846, 4.76], [3.846, 7.693, 4.76], [0.0, 7.693, 4.76], [0.0, 11.539, 4.76], [-0.017, 1.923, 6.132], [0.057, 5.762, 6.101], [-3.883, 5.768, 6.142], [-3.776, 9.62, 6.092], [3.854, 5.756, 6.157], [3.78, 9.633, 6.09], [0.034, 9.614, 6.184], [-0.068, 13.457, 6.104], [-5.696, 9.549, 7.394], [-1.87, 5.764, 7.395], [5.666, 9.65, 7.422], [1.805, 13.458, 7.484], [-1.906, 9.641, 7.538], [-1.926, 13.446, 7.561], [1.946, 5.724, 7.55], [1.969, 9.635, 7.6], [-1.892, 7.636, 8.782], [-1.965, 3.878, 8.78], [5.722, 7.768, 8.808], [1.941, 3.688, 8.841], [-5.801, 7.694, 8.829], [2.062, 7.648, 8.962], [1.808, 11.607, 8.973], [-1.915, 11.527, 9.02], [-0.071, 3.17, 9.926], [-3.858, 4.586, 9.984], [-3.837, 7.12, 9.989], [-0.051, 0.692, 9.992], [0.034, 7.958, 10.094], [-0.095, 12.582, 10.259], [-3.864, 11.265, 10.363], [2.491, 5.566, 10.529], [4.069, 7.431, 10.469], [-0.036, 10.277, 10.585], [2.173, 11.376, 11.63], [5.141, 5.324, 11.781], [2.455, 8.86, 11.973], [7.035, 7.077, 11.951], [-2.184, 10.194, 11.996], [-0.718, 2.13, 12.0], [-3.9, 8.348, 12.014], [0.748, 4.325, 12.027], [0.658, 6.961, 12.128], [-3.737, 5.75, 12.187], [4.575, 10.672, 12.618], [-1.634, 7.486, 12.841], [-0.08, 12.192, 12.86], [4.754, 8.078, 12.82], [3.184, 3.398, 12.826], [-6.159, 9.027, 12.902], [0.197, 9.657, 13.007], [2.998, 5.994, 12.996], [-6.039, 6.436, 13.044], [-1.46, 4.945, 13.086], [0.578, 3.233, 14.415], [-1.002, 14.019, 14.41], [-2.515, 9.366, 14.433], [2.125, 7.874, 14.456], [-4.054, 4.728, 14.473], [-2.65, 12.026, 14.376], [2.024, 10.52, 14.452], [-1.115, 1.274, 14.444], [0.412, 5.888, 14.539], [-4.213, 7.416, 14.538], [1.276, 13.283, 15.424], [-0.241, 8.658, 15.392], [-1.787, 4.028, 15.43], [4.4, 7.149, 15.363], [-4.848, 10.2, 15.354], [-6.567, 8.163, 15.477], [-0.406, 11.248, 15.414], [-1.95, 6.629, 15.506], [4.232, 9.691, 15.427], [2.699, 5.061, 15.439], [-3.932, 8.353, 16.92], [2.225, 11.417, 16.893], [0.699, 6.796, 16.92], [-0.845, 2.17, 16.897], [5.305, 5.258, 16.842], [-3.801, 5.681, 16.974], [2.368, 8.764, 16.938], [0.823, 4.128, 16.941], [6.971, 7.21, 16.948], [-2.258, 10.304, 16.926], [-6.209, 9.045, 17.888], [-0.065, 12.124, 17.846], [-1.586, 7.503, 17.888], [4.564, 10.582, 17.849], [3.041, 5.959, 17.855], [-6.051, 6.48, 17.936], [0.109, 9.562, 17.894], [-1.426, 4.929, 17.929], [4.729, 8.013, 17.908], [3.186, 3.397, 17.911], [-4.053, 4.752, 19.373], [2.108, 7.83, 19.341], [0.562, 3.217, 19.376], [-0.972, 13.988, 19.36], [-2.519, 9.379, 19.353], [-4.19, 7.418, 19.421], [1.964, 10.499, 19.404], [0.444, 5.858, 19.413], [-1.093, 1.247, 19.424], [-2.643, 12.04, 19.384], [1.304, 13.289, 20.361], [-0.239, 8.643, 20.283], [-1.758, 4.05, 20.359], [4.38, 7.116, 20.319], [-4.86, 10.191, 20.338], [-6.556, 8.151, 20.423], [-0.395, 11.244, 20.355], [-1.942, 6.602, 20.383], [4.233, 9.693, 20.342], [2.687, 5.057, 20.382], [-3.954, 8.322, 21.831], [2.225, 11.411, 21.832], [0.681, 6.775, 21.792], [-0.824, 2.18, 21.85], [5.312, 5.266, 21.815], [-3.82, 5.698, 21.872], [2.361, 8.748, 21.833], [0.834, 4.139, 21.948], [6.99, 7.192, 21.936], [-2.285, 10.303, 21.845]]}, "structure_relaxed_in_r2scan": {"lattice_angstrom": [[7.693, 7.693, 0.0], [-7.693, 7.693, 0.0], [-0.273, -2.92, 37.184]], "species": ["Ga", "Ga", "Pd", "Ga", "Ga", "Ga", "Pd", "Pd", "Pd", "Pd", "Pd", "Pd", "Ga", "Pd", "Ga", "Ga", "Pd", "Ga", "Pd", "Ga", "Ga", "Pd", "Pd", "Ga", "Pd", "Ga", "Ga", "Ga", "Pd", "Pd", "Si", "Si", "Si", "Pd", "Si", "Si", "Si", "Si", "Si", "Si", "Si", "Si", "Si", "Si", "Si", "Si", "Si", "Si", "Si", "Si", "Si", "Si", "Si", "Si", "Si", "Si", "Si", "Si", "Si", "Si", "Si", "Si", "Si", "Si", "Si", "Si", "Si", "Si", "Si", "Si", "Si", "Si", "Si", "Si", "Si", "Si", "Si", "Si", "Si", "Si", "Si", "Si", "Si", "Si", "Si", "Si", "Si", "Si", "Si", "Si", "Si", "Si", "Si", "Si", "Si", "Si", "Si", "Si", "Si", "Si", "Si", "Si", "Si", "Si", "Si", "Si", "Si", "Si", "Si", "Si", "Si", "Si", "Si", "Si", "Si", "Si", "Si", "Si", "Si", "Si", "Si", "Si", "Si", "Si", "Si", "Si", "Si", "Si", "Si", "Si", "Si", "Si", "Si", "Si", "Si", "Si", "Si", "Si", "Si", "Si", "Si", "Si", "Si", "Si", "Si", "Si", "Si", "Si", "Si", "Si", "Si", "Si", "Si", "Si", "Si", "Si", "Pd", "Si", "Pd", "Si", "Si", "Pd", "Pd", "Ga", "Ga", "Ga", "Pd", "Pd", "Ga", "Pd", "Ga", "Ga", "Ga", "Ga", "Pd", "Pd", "Ga", "Pd", "Ga", "Pd", "Pd", "Pd", "Pd", "Pd", "Pd", "Pd", "Ga", "Ga", "Ga", "Ga", "Ga", "Ga", "Ga", "Ga", "Ga", "Ga", "Pd", "Pd", "Pd", "Pd", "Pd", "Pd", "Pd", "Pd", "Pd", "Pd", "Ga", "Ga", "Ga", "Ga", "Ga", "Ga", "Ga", "Ga", "Ga", "Ga", "Pd", "Pd", "Pd", "Pd", "Pd", "Pd", "Pd", "Pd", "Pd", "Pd", "Ga", "Ga", "Ga", "Ga", "Ga", "Ga", "Ga", "Ga", "Ga", "Ga", "Pd", "Pd", "Pd", "Pd", "Pd", "Pd", "Pd", "Pd", "Pd", "Pd", "Ga", "Ga", "Ga", "Ga", "Ga"], "cartesian_positions_angstrom": [[-2.846, 5.866, -14.508], [0.201, 15.081, -14.465], [0.373, 12.479, -14.483], [3.291, 8.838, -14.447], [-1.338, 10.367, -14.418], [1.733, 4.268, -14.329], [-2.696, 3.233, -14.386], [3.484, 6.272, -14.32], [-1.11, 7.868, -14.282], [-5.758, 9.421, -14.239], [2.368, 10.699, -13.03], [-2.207, 12.217, -13.004], [-0.903, 4.16, -12.851], [-3.759, 7.641, -12.895], [5.404, 7.194, -12.891], [-3.911, 10.355, -12.781], [0.856, 6.129, -12.78], [-5.515, 5.593, -12.794], [-0.66, 1.471, -12.735], [0.764, 8.727, -12.726], [0.05, 11.438, -12.191], [-3.259, 4.895, -12.072], [-0.117, 14.046, -11.985], [4.636, 10.02, -12.032], [3.091, 7.853, -11.94], [3.195, 5.186, -11.95], [-6.102, 8.236, -11.936], [-1.454, 6.872, -11.92], [1.158, 3.543, -11.629], [-1.74, 9.412, -11.503], [-3.88, 8.405, -10.522], [0.2, 5.421, -10.383], [-0.126, 1.978, -10.369], [-3.985, 10.73, -10.187], [-3.776, 6.071, -10.094], [0.028, 12.841, -9.952], [3.794, 6.451, -9.923], [0.002, 10.365, -9.952], [3.78, 8.934, -9.933], [1.862, 1.863, -9.072], [-2.027, 9.656, -8.968], [-1.754, 5.715, -8.945], [5.778, 9.544, -8.849], [5.756, 5.783, -8.811], [1.88, 5.837, -8.764], [1.889, 9.63, -8.783], [-5.719, 5.705, -8.785], [-1.87, 7.692, -7.589], [1.931, 3.8, -7.568], [-5.765, 7.706, -7.545], [-1.925, 3.823, -7.526], [-2.036, 11.53, -7.49], [5.862, 7.675, -7.423], [1.828, 7.725, -7.401], [1.988, 11.522, -7.4], [0.066, 0.008, -6.09], [0.01, 3.829, -6.162], [3.898, 11.534, -6.084], [-3.816, 7.69, -6.188], [-3.907, 11.527, -6.104], [3.849, 7.697, -6.139], [-0.062, 7.712, -6.078], [-0.031, 11.536, -6.15], [0.0, 1.923, -4.76], [0.0, 5.77, -4.76], [-3.846, 5.77, -4.76], [-3.846, 9.616, -4.76], [3.846, 5.77, -4.76], [3.846, 9.616, -4.76], [0.0, 9.616, -4.76], [0.0, 13.462, -4.76], [-5.77, 5.77, -3.4], [1.923, 1.923, -3.4], [-1.923, 1.923, -3.4], [-1.923, 5.77, -3.4], [-1.923, 9.616, -3.4], [5.77, 5.77, -3.4], [1.923, 5.77, -3.4], [1.923, 9.616, -3.4], [-5.77, 7.693, -2.04], [1.923, 3.846, -2.04], [-1.923, 3.846, -2.04], [-1.923, 7.693, -2.04], [-1.923, 11.539, -2.04], [5.77, 7.693, -2.04], [1.923, 7.693, -2.04], [1.923, 11.539, -2.04], [3.846, 11.539, -0.68], [-3.846, 7.693, -0.68], [0.0, 0.0, -0.68], [0.0, 3.846, -0.68], [0.0, 7.693, -0.68], [0.0, 11.539, -0.68], [3.846, 3.846, -0.68], [3.846, 7.693, -0.68], [-3.846, 5.77, 0.68], [-3.846, 9.616, 0.68], [0.0, 1.923, 0.68], [0.0, 5.77, 0.68], [0.0, 9.616, 0.68], [0.0, 13.462, 0.68], [3.846, 5.77, 0.68], [3.846, 9.616, 0.68], [-1.923, 1.923, 2.04], [-1.923, 5.77, 2.04], [1.923, 13.462, 2.04], [-5.77, 9.616, 2.04], [1.923, 5.77, 2.04], [1.923, 9.616, 2.04], [-1.923, 9.616, 2.04], [5.77, 5.77, 2.04], [-1.923, 3.846, 3.4], [-1.923, 7.693, 3.4], [-5.77, 7.693, 3.4], [1.923, 3.846, 3.4], [1.923, 7.693, 3.4], [1.923, 11.539, 3.4], [-1.923, 11.539, 3.4], [5.77, 7.693, 3.4], [0.0, 0.0, 4.76], [0.0, 3.846, 4.76], [-3.846, 3.846, 4.76], [-3.846, 7.693, 4.76], [3.846, 3.846, 4.76], [3.846, 7.693, 4.76], [0.0, 7.693, 4.76], [0.0, 11.539, 4.76], [-0.005, 1.922, 6.136], [0.054, 5.765, 6.092], [-3.882, 5.768, 6.142], [-3.769, 9.621, 6.088], [3.846, 5.76, 6.154], [3.787, 9.632, 6.092], [0.041, 9.609, 6.185], [-0.068, 13.458, 6.095], [-5.68, 9.556, 7.399], [-1.867, 5.754, 7.392], [5.678, 9.644, 7.424], [1.803, 13.46, 7.471], [-1.899, 9.641, 7.534], [-1.932, 13.441, 7.543], [1.934, 5.74, 7.541], [1.972, 9.633, 7.61], [-1.879, 7.636, 8.766], [-1.957, 3.871, 8.786], [5.728, 7.753, 8.801], [1.945, 3.709, 8.83], [-5.801, 7.692, 8.827], [2.073, 7.644, 8.989], [1.84, 11.617, 8.961], [-1.923, 11.531, 9.01], [-0.048, 3.181, 9.916], [-3.846, 4.596, 9.958], [-3.823, 7.094, 9.956], [-0.052, 0.696, 9.984], [0.025, 7.999, 10.092], [-0.091, 12.605, 10.202], [-3.838, 11.284, 10.353], [2.498, 5.556, 10.546], [4.12, 7.388, 10.494], [-0.052, 10.307, 10.606], [2.151, 11.407, 11.563], [5.144, 5.373, 11.757], [2.45, 8.893, 12.005], [7.052, 7.096, 11.989], [-2.174, 10.226, 12.025], [-0.692, 2.141, 11.97], [-3.914, 8.372, 11.942], [0.748, 4.338, 12.067], [0.625, 6.969, 12.128], [-3.744, 5.751, 12.185], [4.58, 10.662, 12.709], [-1.675, 7.464, 12.798], [-0.028, 12.206, 12.855], [4.757, 8.112, 12.81], [3.221, 3.409, 12.823], [-6.115, 9.038, 12.944], [0.205, 9.681, 13.006], [3.002, 5.986, 13.014], [-6.021, 6.453, 13.032], [-1.469, 4.946, 13.087], [0.586, 3.204, 14.393], [-0.993, 13.986, 14.388], [-2.514, 9.322, 14.391], [2.13, 7.863, 14.426], [-4.066, 4.71, 14.453], [-2.643, 12.018, 14.39], [1.974, 10.514, 14.538], [-1.122, 1.256, 14.46], [0.408, 5.869, 14.553], [-4.216, 7.391, 14.558], [1.273, 13.275, 15.418], [-0.243, 8.662, 15.372], [-1.798, 4.025, 15.426], [4.401, 7.156, 15.336], [-4.845, 10.185, 15.358], [-6.588, 8.144, 15.474], [-0.442, 11.233, 15.428], [-1.963, 6.634, 15.504], [4.199, 9.68, 15.413], [2.679, 5.028, 15.424], [-3.953, 8.369, 16.9], [2.226, 11.449, 16.901], [0.695, 6.829, 16.88], [-0.858, 2.186, 16.864], [5.28, 5.291, 16.813], [-3.795, 5.694, 17.005], [2.384, 8.764, 16.952], [0.827, 4.131, 16.943], [6.969, 7.207, 16.952], [-2.266, 10.296, 16.927], [-6.21, 9.037, 17.873], [-0.068, 12.129, 17.827], [-1.576, 7.512, 17.871], [4.574, 10.583, 17.838], [3.042, 5.955, 17.841], [-6.033, 6.49, 17.955], [0.137, 9.577, 17.892], [-1.403, 4.949, 17.92], [4.753, 8.024, 17.92], [3.206, 3.408, 17.92], [-4.05, 4.714, 19.371], [2.114, 7.802, 19.317], [0.563, 3.18, 19.337], [-0.96, 13.954, 19.332], [-2.518, 9.347, 19.328], [-4.193, 7.405, 19.428], [1.966, 10.494, 19.403], [0.445, 5.854, 19.395], [-1.092, 1.231, 19.424], [-2.644, 12.038, 19.37], [1.297, 13.285, 20.354], [-0.242, 8.641, 20.259], [-1.753, 4.04, 20.318], [4.379, 7.112, 20.287], [-4.866, 10.184, 20.311], [-6.583, 8.143, 20.438], [-0.405, 11.229, 20.35], [-1.96, 6.585, 20.378], [4.211, 9.678, 20.347], [2.648, 5.032, 20.385], [-3.975, 8.348, 21.815], [2.225, 11.415, 21.845], [0.666, 6.798, 21.769], [-0.844, 2.204, 21.846], [5.304, 5.288, 21.77], [-3.807, 5.701, 21.887], [2.359, 8.74, 21.806], [0.825, 4.138, 21.922], [6.992, 7.194, 21.927], [-2.275, 10.297, 21.813]]}}], "notes_on_the_results": {"notes": ["the chemical potentials given are in the middle of the range that the two crystals allow; the search could add or remove atoms at those, as if from a reservoir, and the interface energy includes what that gained; had the two crystals been their only source, with pure elements left over, the same cells would give about 1.2 J/m², or less if those elements reacted in turn"]}, "run_times": ["structure search with the learned potential PET-MAD (251 atoms): 1,311 s on 16 vCPUs (AMD EPYC).", "r²SCAN relaxation in our DFT code (251 atoms): 192 s on 60 vCPUs (AMD EPYC).", "r²SCAN single point in our DFT code (251 atoms): 668 s on 60 vCPUs (AMD EPYC)."]}